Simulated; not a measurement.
{"material": "amorphous Y₀.₉Hf₀.₁O₁.₅₅ on SiGe₃", "family": "amorphous insulators on silicon, germanium and other cubic channels", "design": {"channel": "SiGe3", "host": "Y", "guest": "Hf", "share": 0.1, "nitrogen": 0}, "what": "band alignment of amorphous Y₀.₉Hf₀.₁O₁.₅₅ and SiGe₃(001), as the mean of 10 stacks", "method": "A stack is periodic, with two abrupt interfaces on SiGe₃(001), and has no native oxide, interlayer, hydrogen or fixed charge. The insulator has just enough extra anions to take the electrons of the faces' cut bonds. The channel is an unstrained, ordered cell of eight atoms, and not a random alloy. The insulator was melted and quenched between the faces by the learned potential PET-MAD, with every mass set to 25 u, under restraints that keep the channel whole, its back bonds free of anions, the anions apart and the film unpolarised. Then r²SCAN relaxed it for up to about eight steps at one k-point, with the channel's inner planes held, and lined up the two sides by the potentials at their atoms. The insulator's edges are medians over 6 cells of the glass alone, which PET-MAD quenched and r²SCAN relaxed. They are from PBE0 with 1/ε∞ of exact exchange, in one snapshot of PET-MAD's zero-point and 300 K vibrations. The channel's edges are HSE06's at r²SCAN's lattice, with the valence edge raised as spin–orbit coupling raises r²SCAN's. The code is our DFT code, but for the channel's lattice and spin–orbit shift and the glass's ε∞, which are VASP's. The optical permittivity is from r²SCAN in VASP.", "check_against_measurements": {"summary": "This method failed its check, against internal photoemission from one group on 12 channels and photoemission from seven groups on silicon. Between channels, a change in the insulator's conduction edge over the channel's valence edge was 0.68 eV off (root mean square), where 0.5 was allowed and predicting no change gives 0.70. A change of insulator was 0.69 eV off for electrons, against 0.64, and 0.87 for holes, against 0.92. Without silica, both were about twice as far off as predicting no change. Against internal photoemission, the conduction edges of insulators other than silica lay 0.5 eV too low on silicon, on average, and 0.5 eV too high on germanium. Barriers for holes were 0.7 eV too high on average, and Al₂O₃'s and HfO₂'s on silicon 0.9 to 2.3 eV too high. Nine of the alloy channels weren't compared, SiGe among them. The channel's gap, which the barrier for electrons subtracts, is unchecked, as are the density, the permittivity and the bonds.", "properties": {}}, "caveats": ["The potential feels no long-range field, and it sets where the ions near the interface end up, and so the interface's dipole. Melting eight pairs again in r²SCAN moved their mean barriers by up to 0.7 eV, and the standard errors leave that out.", "A stack has a gap if r²SCAN gives it over 0.3 eV at its one k-point. The others are averaged in, and the mean is unsound if they are the majority.", "By our own rule, a cell is partly crystallised if its cations' strongest Bragg peak is over half a perfect crystal's. Glassy ones have 0.15 to 0.4 of it, and some lie between.", "The hybrid's gaps of these glasses can miss those of real films by about 2 eV either way. Silica's is 9.9 eV against a measured 8.9 (Afanas'ev and Stesmans, 2000)."], "percent_of_stacks_with_a_gap": 80.0, "channel_gap_ev": 0.817, "values": {"electron_barrier_ev": 2.135, "hole_barrier_ev": 2.794, "insulator_gap_ev": 5.746, "density_g_cm3": 5.398, "optical_permittivity": 3.821}, "standard_errors_of_sampling": {"electron_barrier_ev": 0.105, "hole_barrier_ev": 0.079, "insulator_gap_ev": 0.08, "density_g_cm3": 0.05, "optical_permittivity": 0.027}, "standard_deviation_between_stacks_ev": 0.235, "with_the_glass_edges_from": {"r2scan": {"electron_barrier_ev": 1.572, "hole_barrier_ev": 1.71}, "hse06": {"electron_barrier_ev": 1.829, "hole_barrier_ev": 2.436}, "dielectric_dependent_pbe0_at_rest": {"electron_barrier_ev": 2.212, "hole_barrier_ev": 2.925}}, "partly_crystallised_but_counted_with_the_rest": {"stacks": "1 of 10", "cells_of_the_glass": "2 of 6"}, "definitions": "The barrier for holes is the channel's valence edge less the insulator's, and that for electrons is the insulator's conduction edge less the channel's. By our own rule, the glass's valence edge passes over one filled level for every 20 anions, which in oxides usually puts it 0.2 to 0.7 eV under the highest, and with nitrogen can put it further. Its conduction edge passes over up to as many empty levels that are spread over fewer than ten atoms.", "run_times": ["r²SCAN and HSE06 on the channel's crystal in our DFT code (8 atoms): 227 s on 16 vCPUs (AMD EPYC).", "melt, quench and vibrations of the glass with PET-MAD, 6 runs (102 atoms): 1,525 to 1,653 s each on 4 vCPUs (AMD EPYC).", "r²SCAN relaxation of the glass in our DFT code, 6 runs (102 atoms): 103 to 610 s each on 16 vCPUs (AMD EPYC, Intel Xeon).", "levels of the glass in our DFT code, once with HSE06 and twice with dielectric-dependent PBE0, 6 runs (102 atoms): 237 to 523 s each on 16 vCPUs (AMD EPYC).", "melt and quench of the insulator on the channel with PET-MAD, 10 runs (224 atoms): 511 to 1,860 s each on 16 vCPUs (AMD EPYC, Intel Xeon).", "r²SCAN relaxation of the stack in our DFT code, 10 runs (224 atoms): 232 to 543 s each on 16 vCPUs (AMD EPYC, Intel Xeon)."]}